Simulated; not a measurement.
{"formula": "TiNiIrZn", "space_group": "F-43m", "property": "magnetic ground state among collinear orders", "method": {"name": "r²SCAN", "program": "dft", "known_error": "On metals of V to Ni other than oxides and halides in our tests, it told rightly whether a magnet has a net moment or is an antiferromagnet in 82 of 96, made strong magnets' net moments 14% too large on average, and gave moments to 13 of 22 that have no magnetic order. Its competing phases and elements may have used any of our builds. Put on one zero, their energies agreed within 0.13 meV per atom in nine of ten, but about one magnetic run in fifty ended in another state."}, "notes": ["The moments are spins alone, and a site's is that within a sphere whose radius is about 0.4 of its atom's shortest bond.", "Moments that are too large can reverse the polarisation's sign, as they do in iron.", "The values leave out spin–orbit coupling.", "In our tests r²SCAN made most magnetic metals' net moments too large, a few by over half. A weak moment can be several times too large, and even a large one may not be real."], "caution": "Some of these results are doubtful; see the notes after them.", "values": {"magnetic_order": "ferromagnetic", "kind_of_order_is_decided_in_this_method": false, "net_moment_μB_per_formula_unit": 0.37, "magnetisation_T": 0.08, "site_moments_μB": {"Ti": 0.03, "Ni": 0.27, "Ir": 0.08}, "spin_polarisation_at_fermi_level_percent": -20, "list_of_orders": [{"order": "parallel spins", "energy_meV_per_magnetic_atom": 0}, {"order": "no moments", "energy_meV_per_magnetic_atom": 17.1}]}, "structure": {"cell": {"a": 5.981}, "sites": [["Ti", "4a", 0, 0, 0], ["Ni", "4c", 0.25, 0.25, 0.25], ["Ir", "4d", 0.75, 0.75, 0.75], ["Zn", "4b", 0.5, 0.5, 0.5]], "relaxed_in": "r²SCAN", "starting_structure": "a calculated one from the Alexandria database"}, "ground_state": {"method": "r²SCAN", "program": "dft", "energy_above_hull_meV_per_atom": 26}, "notes_on_the_results": {"notes": ["By their coarse meshes of k-points, the list's energies can be several meV off.", "The polarisation is averaged over about 0.1 eV, and is negative since it favours the minority spin.", "Another structure of this formula, one from Alexandria in space group I-4m2, lies 26 meV per atom below the crystal.", "The magnetic order is undecided, since the lowest states are too close to rank with confidence. One of them has no moments, and the values are for another. DFT often gives a metal weak moments that the real one lacks, so this one's may not be real.", "This is the lowest state found from four collinear starts. The list's distances and energies, per Ni, are from rougher runs with fewer k-points, on the structure relaxed from parallel spins. With the two compared states relaxed and with the full k-points, the best other state lies 0.8 meV per Ni higher.", "Its states at the Fermi level have no value with spin–orbit coupling, since the ground state and the further runs with it and without it don't all have the same net moment, which may or may not be the coupling's doing."]}}